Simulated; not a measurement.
{"formula": "LaCdAsO", "space_group": "P4/nmm", "property": "effective masses", "method": {"name": "r²SCAN without spin–orbit coupling or phonons, as the bare bands' conductivity masses, averaged over each edge's carriers at 300 K", "program": "The DFT code and BoltzTraP2 26.3.1", "known_error": "In our tests against HSE06 with spin–orbit coupling, r²SCAN's mean masses were 8% off for the electrons of 12 semiconductors and 13% off for the holes of nine, which were mostly too light."}, "notes": ["A carrier's mass is the harmonic mean over directions.", "The distance to the next band is the least at one k-point, among the states within 0.1 eV of the edge.", "The remaining notes are on the crystal's structure and ground state.", "The gap in r²SCAN is typically 20 to 30% too narrow, by our tests."], "structure": {"origin_choice": 2, "cell": {"a": 4.229, "c": 9.303}, "sites": [["La", "2c", 0.25, 0.25, 0.3758], ["Cd", "2a", 0.75, 0.25, 0], ["As", "2c", 0.25, 0.25, 0.8095], ["O", "2b", 0.75, 0.25, 0.5]], "relaxed_in": "r²SCAN", "starting_structure": "a calculated one, made by putting other elements into a structure from the Materials Project or the Crystallography Open Database and relaxing it with the learned potential PET-OMat"}, "values": {"electron_mass_mₑ": 0.54, "electron_masses_by_direction_mₑ": {"in the ab plane": 0.55, "along c": 0.51}, "electron_density_of_states_mass_mₑ": 0.59, "effective_density_of_conduction_states_at_300_K_per_cm3": 1.1e+19, "conduction_bottom_at": "Γ", "distance_to_the_next_conduction_band_eV": 0.0, "hole_mass_mₑ": 0.44, "hole_masses_by_direction_mₑ": {"in the ab plane": 0.33, "along c": 1.6}, "hole_density_of_states_mass_mₑ": 1.4, "effective_density_of_valence_states_at_300_K_per_cm3": 4.3e+19, "valence_top_at": "Γ", "distance_to_the_next_valence_band_eV": 0.0}, "ground_state": {"method": "r²SCAN", "program": "dft", "energy_above_hull_meV_per_atom": 0, "magnetic_order": "none"}, "notes_on_the_results": {"notes": ["Two bands meet at the valence top, to within 5 meV."]}, "run_times": {"this_property": ["r²SCAN single point with band energies (8 atoms, 64 k-points, bands at 40 k-points): 13 s on 4 vCPUs (Intel Xeon).", "r²SCAN single point with band energies, 5 runs (8 atoms, 64 k-points): from 6 s (bands at 320 k-points) to 22 s (bands at 249 k-points) on 16 vCPUs, summing to 70 s.", "BoltzTraP2, band interpolation and Boltzmann transport (8 atoms, 5 bands, 712 irreducible k-points): 17 s on 4 vCPUs (Intel Xeon).", "Together these used 21 vCPU-minutes."]}}